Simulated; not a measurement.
{"formula": "Zr4SiC2S", "space_group": "P-6m2", "property": "electric field gradients and quadrupole couplings", "method": {"name": "r²SCAN", "program": "dft", "known_error": "In our tests on 74 crystals, 83 quadrupole couplings of various elements lay typically 10% from the measured ones, and within 25% four times in five, though small ones can be far off."}, "notes": ["The gradients are for atoms at rest. Vzz is the tensor's principal value of largest size. A coupling is the size of eQVzz/h, for the isotope's tabulated quadrupole moment Q (Stone, IAEA, INDC(NDS)-0833, 2021). A site's number counts its element's sites in the structure's order.", "At Zr1, Zr2, Si and C, a coarser mesh of k-points may change the gradient by up to a quarter, or by 0.04 × 10²¹ V/m² where it is small."], "structure": {"cell": {"a": 3.376, "c": 12.88}, "sites": [["Zr", "2g", 0, 0, 0.3579], ["Zr", "2h", "1/3", "2/3", 0.1625], ["Si", "1a", 0, 0, 0], ["C", "2i", "2/3", "1/3", 0.2609], ["S", "1d", "1/3", "2/3", 0.5]], "relaxed_in": "r²SCAN", "starting_structure": "a calculated one from the Open Quantum Materials Database"}, "values": {"sites": {"Zr1": {"Vzz_1e21_V_per_m2": 0.06, "asymmetry": 0.0, "isotope": "91Zr", "quadrupole_coupling_size_MHz": 0.248, "highest_NQR_line_MHz": 0.074}, "Zr2": {"Vzz_1e21_V_per_m2": 0.91, "asymmetry": 0.0, "isotope": "91Zr", "quadrupole_coupling_size_MHz": 3.88, "highest_NQR_line_MHz": 1.16}, "Si": {"Vzz_1e21_V_per_m2": -8.64, "asymmetry": 0.0}, "C": {"Vzz_1e21_V_per_m2": 0.29, "asymmetry": 0.0}, "S": {"Vzz_1e21_V_per_m2": 2.77, "asymmetry": 0.0, "Vzz_axis": "along c", "isotope": "33S", "quadrupole_coupling_size_MHz": 4.65, "highest_NQR_line_MHz": 2.33}}}, "ground_state": {"method": "r²SCAN", "program": "dft", "energy_above_hull_meV_per_atom": 95, "magnetic_order": "none"}, "notes_on_the_results": {"notes": ["By Löwdin's projections, S's p orbital along the axis of Vzz holds 1.53 electrons, and the two across it 1.58 each on average. These counts move charge from anions to cations, so they compare only between sites with like neighbours, and to about 0.03 electron. In our tests an imbalance of under 0.2 electron followed the gradient poorly."]}, "run_times": {"this_property": ["r²SCAN single point with electric field gradients (8 atoms, 4,032 k-points): 13 s on 16 vCPUs (AMD EPYC).", "r²SCAN single point with electric field gradients (8 atoms, 1,805 k-points): 16 s on 4 vCPUs (AMD EPYC).", "r²SCAN single point (8 atoms, 900 k-points): 23 s on 4 vCPUs (AMD EPYC).", "Together these used 6.1 vCPU-minutes."]}}